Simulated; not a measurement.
{"formula": "Ca2CrRuO6", "space_group": "P2_1/c", "property": "infrared spectrum", "method": {"name": "r²SCAN+U (U = 1 eV on Cr), from the harmonic vibrations at Γ and the Born charges, with those charges from Berry phases, and with the electronic permittivity in HSE06", "program": "dft", "known_error": "In our tests of r²SCAN on 200 measured infrared and Raman lines of 41 crystals, half of the frequencies were within 1.6% and nine in ten within 7%, soft ones worst, but no intensity was compared with a measurement; none of those tests was on a magnet."}, "notes": ["In our tests HSE06's electronic permittivity was 5% below the measured one in MnO, and 7 to 25% below PBEsol+U's in four oxides.", "By symmetry, the optical modes are 12Ag + 12Bg, seen in Raman spectra alone; and 17Au + 16Bu, seen in infrared spectra alone.", "Only a few kinds of bond are examined in naming a mode's motion, so it may also stretch others.", "The lines are at their harmonic, transverse frequencies. Stability away from Γ wasn't calculated. Intensities are areas, averaged over directions and for a mole of the formula as it's written. A relative one has the largest as 100, and is null where symmetry forbids the line. Brackets give the direction of the field that is absorbed. Only the main shares of the kinetic energy are given.", "The remaining notes are on the crystal's structure and ground state.", "r²SCAN+U can choose the wrong magnetic order, or give one to a crystal that really has none."], "caution": "Some of these results are doubtful; see the notes after them.", "values": {"infrared_active_lines": 33, "strongest_line_cm-1": 569, "its_intensity_km_per_mol": 2243, "total_intensity_km_per_mol": 14713, "highest_polar_longitudinal_frequency_cm-1": 772, "lines": [{"frequency_cm-1": 127, "symmetry": "Au (∥ b)", "relative_intensity": 0, "raman_active": false, "kinetic_energy": "Ca 35%, Ru 33%, O 26%"}, {"frequency_cm-1": 150, "symmetry": "Bu (⊥ b)", "relative_intensity": 1, "raman_active": false, "kinetic_energy": "Ru 55%, O 22%, Ca 18%"}, {"frequency_cm-1": 164, "symmetry": "Au (∥ b)", "relative_intensity": 0, "raman_active": false, "kinetic_energy": "Ca 73%, Ru 15%"}, {"frequency_cm-1": 167, "symmetry": "Ag", "relative_intensity": null, "raman_active": true, "kinetic_energy": "O 65%, Ca 35%"}, {"frequency_cm-1": 172, "symmetry": "Ag", "relative_intensity": null, "raman_active": true, "kinetic_energy": "Ca 77%, O 23%"}, {"frequency_cm-1": 177, "symmetry": "Bu (⊥ b)", "relative_intensity": 3, "raman_active": false, "kinetic_energy": "Ca 55%, Cr 27%, O 17%"}, {"frequency_cm-1": 179, "symmetry": "Bg", "relative_intensity": null, "raman_active": true, "kinetic_energy": "Ca 92%"}, {"frequency_cm-1": 187, "symmetry": "Au (∥ b)", "relative_intensity": 0, "raman_active": false, "kinetic_energy": "Ca 52%, Cr 24%"}, {"frequency_cm-1": 202, "symmetry": "Bu (⊥ b)", "relative_intensity": 13, "raman_active": false, "kinetic_energy": "Ca 65%, Ru 15%"}, {"frequency_cm-1": 205, "symmetry": "Bg", "relative_intensity": null, "raman_active": true, "kinetic_energy": "O 99%"}, {"frequency_cm-1": 205, "symmetry": "Au (∥ b)", "relative_intensity": 0, "raman_active": false, "kinetic_energy": "Ru 70%, O 15%"}, {"frequency_cm-1": 206, "symmetry": "Ag", "relative_intensity": null, "raman_active": true, "kinetic_energy": "Ca 90%"}, {"frequency_cm-1": 211, "symmetry": "Bg", "relative_intensity": null, "raman_active": true, "kinetic_energy": "O 97%"}, {"frequency_cm-1": 218, "symmetry": "Bu (⊥ b)", "relative_intensity": 8, "raman_active": false, "kinetic_energy": "Ca 62%, O 18%"}, {"frequency_cm-1": 231, "symmetry": "Bg", "relative_intensity": null, "raman_active": true, "kinetic_energy": "Ca 84%, O 16%"}, {"frequency_cm-1": 231, "symmetry": "Au (∥ b)", "relative_intensity": 9, "raman_active": false, "kinetic_energy": "Ca 66%"}, {"frequency_cm-1": 243, "symmetry": "Bg", "relative_intensity": null, "raman_active": true, "kinetic_energy": "Ca 88%"}, {"frequency_cm-1": 258, "symmetry": "Ag", "relative_intensity": null, "raman_active": true, "kinetic_energy": "Ca 75%, O 25%"}, {"frequency_cm-1": 264, "symmetry": "Au (∥ b)", "relative_intensity": 3, "raman_active": false, "kinetic_energy": "Cr 59%, O 32%"}, {"frequency_cm-1": 281, "symmetry": "Ag", "relative_intensity": null, "raman_active": true, "kinetic_energy": "O 96%"}, {"frequency_cm-1": 290, "symmetry": "Au (∥ b)", "relative_intensity": 1, "raman_active": false, "kinetic_energy": "O 80%"}, {"frequency_cm-1": 303, "symmetry": "Au (∥ b)", "relative_intensity": 8, "raman_active": false, "kinetic_energy": "O 83%"}, {"frequency_cm-1": 305, "symmetry": "Bu (⊥ b)", "relative_intensity": 6, "raman_active": false, "kinetic_energy": "O 44%, Cr 29%, Ca 20%"}, {"frequency_cm-1": 306, "symmetry": "Bu (⊥ b)", "relative_intensity": 33, "raman_active": false, "kinetic_energy": "O 67%, Cr 27%"}, {"frequency_cm-1": 314, "symmetry": "Ag", "relative_intensity": null, "raman_active": true, "kinetic_energy": "O 91%"}, {"frequency_cm-1": 323, "symmetry": "Bu (⊥ b)", "relative_intensity": 41, "raman_active": false, "kinetic_energy": "O 45%, Cr 39%"}, {"frequency_cm-1": 332, "symmetry": "Au (∥ b)", "relative_intensity": 30, "raman_active": false, "kinetic_energy": "Cr 72%, O 18%"}, {"frequency_cm-1": 334, "symmetry": "Bu (⊥ b)", "relative_intensity": 6, "raman_active": false, "kinetic_energy": "Cr 49%, O 25%, Ru 23%"}, {"frequency_cm-1": 342, "symmetry": "Bu (⊥ b)", "relative_intensity": 11, "raman_active": false, "kinetic_energy": "O 39%, Ru 29%, Cr 28%"}, {"frequency_cm-1": 345, "symmetry": "Ag", "relative_intensity": null, "raman_active": true, "kinetic_energy": "O 90%"}, {"frequency_cm-1": 346, "symmetry": "Au (∥ b)", "relative_intensity": 9, "raman_active": false, "kinetic_energy": "O 44%, Cr 25%, Ca 21%"}, {"frequency_cm-1": 355, "symmetry": "Bg", "relative_intensity": null, "raman_active": true, "kinetic_energy": "O 84%, Ca 16%"}, {"frequency_cm-1": 358, "symmetry": "Au (∥ b)", "relative_intensity": 53, "raman_active": false, "kinetic_energy": "O 45%, Ru 40%"}, {"frequency_cm-1": 361, "symmetry": "Bg", "relative_intensity": null, "raman_active": true, "kinetic_energy": "O 89%"}, {"frequency_cm-1": 373, "symmetry": "Au (∥ b)", "relative_intensity": 0, "raman_active": false, "kinetic_energy": "O 77%"}, {"frequency_cm-1": 376, "symmetry": "Bu (⊥ b)", "relative_intensity": 43, "raman_active": false, "kinetic_energy": "O 52%, Ru 22%, Cr 20%"}, {"frequency_cm-1": 382, "symmetry": "Bu (⊥ b)", "relative_intensity": 53, "raman_active": false, "kinetic_energy": "O 62%, Ru 18%"}, {"frequency_cm-1": 400, "symmetry": "Bu (⊥ b)", "relative_intensity": 35, "raman_active": false, "kinetic_energy": "O 81%"}, {"frequency_cm-1": 433, "symmetry": "Bg", "relative_intensity": null, "raman_active": true, "kinetic_energy": "O 98%"}, {"frequency_cm-1": 435, "symmetry": "Ag", "relative_intensity": null, "raman_active": true, "kinetic_energy": "O 100%"}, {"frequency_cm-1": 435, "symmetry": "Bu (⊥ b)", "relative_intensity": 3, "raman_active": false, "kinetic_energy": "O 78%"}, {"frequency_cm-1": 437, "symmetry": "Au (∥ b)", "relative_intensity": 7, "raman_active": false, "kinetic_energy": "O 74%"}, {"frequency_cm-1": 442, "symmetry": "Ag", "relative_intensity": null, "raman_active": true, "kinetic_energy": "O 100%"}, {"frequency_cm-1": 468, "symmetry": "Bg", "relative_intensity": null, "raman_active": true, "kinetic_energy": "O 99%"}, {"frequency_cm-1": 481, "symmetry": "Au (∥ b)", "relative_intensity": 7, "raman_active": false, "kinetic_energy": "O 76%, Cr 18%", "motion": "stretches Cr–O"}, {"frequency_cm-1": 540, "symmetry": "Bu (⊥ b)", "relative_intensity": 0, "raman_active": false, "kinetic_energy": "O 91%", "motion": "stretches Ru–O"}, {"frequency_cm-1": 549, "symmetry": "Au (∥ b)", "relative_intensity": 94, "raman_active": false, "kinetic_energy": "O 95%", "motion": "stretches Ru–O and Cr–O"}, {"frequency_cm-1": 559, "symmetry": "Au (∥ b)", "relative_intensity": 0, "raman_active": false, "kinetic_energy": "O 91%", "motion": "stretches Ru–O"}, {"frequency_cm-1": 569, "symmetry": "Bu (⊥ b)", "relative_intensity": 100, "raman_active": false, "kinetic_energy": "O 95%", "motion": "stretches Ru–O and Cr–O"}, {"frequency_cm-1": 570, "symmetry": "Bu (⊥ b)", "relative_intensity": 75, "raman_active": false, "kinetic_energy": "O 96%", "motion": "stretches Ru–O and Cr–O"}, {"frequency_cm-1": 570, "symmetry": "Au (∥ b)", "relative_intensity": 0, "raman_active": false, "kinetic_energy": "O 85%", "motion": "stretches Ru–O"}, {"frequency_cm-1": 614, "symmetry": "Bg", "relative_intensity": null, "raman_active": true, "kinetic_energy": "O 100%", "motion": "stretches Ru–O and Cr–O"}, {"frequency_cm-1": 617, "symmetry": "Ag", "relative_intensity": null, "raman_active": true, "kinetic_energy": "O 100%", "motion": "stretches Ru–O and Cr–O"}, {"frequency_cm-1": 625, "symmetry": "Ag", "relative_intensity": null, "raman_active": true, "kinetic_energy": "O 100%", "motion": "stretches Ru–O and Cr–O"}, {"frequency_cm-1": 721, "symmetry": "Bg", "relative_intensity": null, "raman_active": true, "kinetic_energy": "O 99%", "motion": "stretches Ru–O and Cr–O"}, {"frequency_cm-1": 723, "symmetry": "Bg", "relative_intensity": null, "raman_active": true, "kinetic_energy": "O 100%", "motion": "stretches Ru–O and Cr–O"}, {"frequency_cm-1": 743, "symmetry": "Ag", "relative_intensity": null, "raman_active": true, "kinetic_energy": "O 100%", "motion": "stretches Ru–O and Cr–O"}]}, "structure": {"cell": {"a": 5.335, "b": 5.446, "c": 9.281, "beta": 125.05}, "sites": [["Ca", "4e", 0.2384, 0.0493, 0.7493], ["Cr", "2a", 0, 0, 0], ["Ru", "2d", 0.5, 0, 0.5], ["O", "4e", 0.1632, 0.2055, 0.4578], ["O", "4e", 0.2534, 0.7079, 0.4567], ["O", "4e", 0.3333, 0.0201, 0.2508]], "relaxed_in": "r²SCAN+U (U = 1 eV on Cr)", "starting_structure": "a calculated one from the Alexandria database"}, "ground_state": {"method": "r²SCAN+U", "program": "dft", "energy_above_hull_meV_per_atom": 0, "magnetic_order": "ferrimagnetic"}, "notes_on_the_results": {"notes": ["The second strongest line, at 549 cm⁻¹, is 94% as strong as the strongest, so a small error could make them change places.", "The Born charges, as means over directions and each element's atoms, are 2.47 for Ca, 4.18 for Cr, 7.48 for Ru and −2.77 for O. A line's dipole needn't follow from the mean Born charges, since their principal values run from −5.04 to −1.53 for O.", "The remaining notes are on the crystal's structure and ground state.", "The crystal has moments on Ru, which has no U, and in our tests on such compounds the gap in r²SCAN+U was typically a third of HSE06's.", "The ground state leaves out spin–orbit coupling, which is strong on Ru, and can change or remove the moments, and with them the order and any gap."]}, "run_times": {"this_property": ["r²SCAN+U finite-difference Γ-point phonons with their ground state (20 atoms, 96 k-points, spin-polarised): 4.6 min on 16 vCPUs (AMD EPYC).", "r²SCAN+U single point with Berry-phase polarisation, 31 runs (20 atoms, 245 k-points, spin-polarised): 14 s to 3.3 min each on 16 vCPUs, summing to 28 min.", "HSE06 single point (20 atoms, 36 k-points, spin-polarised): 38 s on 16 vCPUs (Intel Xeon).", "HSE06 DFPT permittivity and Born charges with their ground state (20 atoms, 36 k-points, further k-points of its own for the field's response, spin-polarised): 5.8 min on 32 vCPUs (AMD EPYC).", "Together these used 12 vCPU-hours."]}}